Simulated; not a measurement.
{"formula": "Mg2Cu2In", "space_group": "C2/m", "property": "optical response and colour of a metal", "method": {"name": "r²SCAN", "program": "dft", "known_error": "In our tests on 21 metals, its reflectance near 633 nm missed the measured one by 4 percentage points in the median, but by 19 to 28 in copper, TiN and AuAl₂, and in an earlier test by 38 in VN."}, "notes": ["The spectrum is that of independent particles, without local fields or spin–orbit coupling. The free electrons' damping isn't calculated, but taken as 0.1 eV. The transitions between bands are smeared by 0.1 eV, and their lifetimes, which would smooth peaks and dips, are left out.", "A reflectance is a flat surface's at normal incidence, and the colour is that of its mirror reflection in daylight. They and ε are means over polarisations. The film is free-standing and has that mean ε, and the sunlight is AM1.5G. The sphere is far smaller than the wavelength, and a value for a range is a mean over photon energy. The dip is the lowest clear local minimum from 390 to 750 nm, and its place is only rough.", "r²SCAN puts the filled d bands of Cu too high, so any transitions from them begin too low, in a true metal by some tenths of an eV.", "The lowest plasmon is taken as the first energy at which ε₁ rises through zero with an ε₂ under 2, or under 5 if that zero is sharp. The strongest peak of energy loss can lie far higher. Over 8 eV ε₁ often grazes zero, so the plasmon can be many eV wide, and another zero could have counted. Its energy hasn't been tested against measurement.", "The remaining notes are on the crystal's structure and ground state.", "The crystal's structure is within 0.1 Å of space group Immm."], "structure": {"cell": {"a": 9.295, "b": 4.313, "c": 5.305, "beta": 124.31}, "sites": [["Mg", "4i", 0.1941, 0, 0.6926], ["Cu", "4i", 0.4988, 0, 0.2736], ["In", "2a", 0, 0, 0]], "relaxed_in": "r²SCAN", "starting_structure": "a calculated one from the Alexandria database"}, "values": {"unscreened_plasma_energy_of_free_electrons_eV": 6.65, "least_unscreened_plasma_energy_over_polarisations_eV": 5.41, "polarisation_of_plasmon_and_onset": "in the direction in which the crystal conducts best", "lowest_plasmon_eV": 11.81, "interband_onset_eV": null, "reflectance_percent": {"450 nm": 70, "550 nm": 62, "633 nm": 60, "650 nm": 61}, "permittivity_at_633_nm": {"ε1": -3.5, "ε2": 16}, "dip_in_reflectance": {"wavelength_nm": 600, "reflectance_percent": 58}, "interband_ε2": {"0.5 eV": 36, "0.75 eV": 67, "1 eV": 48, "1.25 eV": 27, "1.5 eV": 13, "2 eV": 17, "3 eV": 11, "5 eV": 3.3}, "plasmonic_quality_−ε1/ε2_at_633_nm": 0.21, "colour_CIELAB": {"L*": 83, "a*": -1, "b*": -7, "C*": 7}, "sunlight_absorbed_by_an_opaque_piece_percent": 26, "daylight_through_a_10_nm_film_percent": 19, "width_of_hyperbolic_range_eV": 0.0, "absorption_of_a_small_sphere_in_water_um2_per_um3": {"400 to 700 nm": 13, "700 to 1350 nm": 3.7}, "mean_interband_ε2_from_800_to_2500_nm": 41}, "ground_state": {"method": "r²SCAN", "program": "dft", "energy_above_hull_meV_per_atom": 31, "magnetic_order": "none"}, "notes_on_the_results": {"notes": ["The free electrons' plasma energy is 6.65 eV (7.8 along b, 6.6 at 3° from c and 5.4 nearly perpendicular to the bc plane). The plasmon is given for light polarised in the direction in which the crystal conducts best. With the transitions between bands, the lowest plasmon lies at 11.81 eV, where that polarisation's ε₁ rises through zero and ε₂, with the free electrons' part, is 0.58.", "Up to 8 eV, the mean ε₂ of the transitions between bands has local peaks of 67 at 0.8 eV and 24 at 2.3 eV. For light polarised in the direction in which the crystal conducts best, the ε₂ of the transitions between bands is already over 1 at 0.3 eV, the lowest energy that is looked at, so no onset is given. A clear window, in which it stays under 1 just above the plasmon, is looked for only where the plasmon lies under 5 eV.", "At 633 nm, by axis, ε is −11 + 13i perpendicular to the bc plane, −6.6 + 13i along b and 6.7 + 24i along c. Depending on the polarisation, the reflectance runs from 53 to 67%, a contrast of 14 points.", "The absorption of a small sphere of it in water has no strong, clear peak between 0.5 and 5 eV, but rises to 148 μm² per μm³ by 5 eV. The sphere's plasmon needs ε₁ near −3.5 and a small ε₂.", "From 1.73 eV to 2.15 eV, ε₁ is negative for one polarisation and positive for another, and that is the widest of several such stretches. But to count as hyperbolic it has to be larger in size than ε₂ in both, and no such range is 0.05 eV wide. Within that stretch it comes nearest at 1.88 eV, where ε is −13 + 12i perpendicular to the bc plane and 6.3 + 19i along c."]}, "run_times": {"this_property": ["r²SCAN single point with independent-particle optics (5 atoms, 640 k-points, 320-point k-mesh for the optics, 63 bands, k·p interpolation between the k-points): 3.2 min on 4 vCPUs (Intel Xeon)."]}}